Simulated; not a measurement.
{"formula": "MgTi2FeIr2Ga2", "space_group": "P-4m2", "property": "plasma frequency and Fermi velocity", "method": {"name": "r²SCAN", "program": "The DFT code and BoltzTraP2 26.3.1", "known_error": "In our tests on 28 metals, its plasma frequencies missed the measured ones by 13% in the median and were mostly too high, most of all in the magnets Fe and FeSn, at 1.7 and 2.6 times the measured."}, "notes": ["BoltzTraP2 interpolated the bands from 576 irreducible k-points. The sums over the Fermi surface are at 300 K, without spin–orbit coupling. The plasma frequency is Drude's, unscreened. All electrons are taken to have one mean free path λ, which isn't calculated. Correlations that make electrons heavier are left out.", "These are the figures of the magnetic order that is given, and can change much with that order.", "The remaining notes are on the crystal's structure and ground state.", "r²SCAN puts the magnetic metals Cr, Fe and Co too low in energy beside many of their compounds, so one that has been made can seem unstable, most of all where that element is among its competing phases.", "r²SCAN can give a metal moments that are too large, or that the real one lacks, and can choose the wrong order."], "values": {"plasma_frequency_eV": 2.45, "rms_fermi_velocity_1e5_m_per_s": 2.71, "resistivity_times_mean_free_path_1e-16_ohm_m2": 23.4, "lowest_plasma_frequency_eV": 2.4, "highest_plasma_frequency_eV": 2.47, "resistivity_times_mean_free_path_along_best_axis_1e-16_ohm_m2": 23.0, "resistivity_times_mean_free_path_along_worst_axis_1e-16_ohm_m2": 24.4}, "structure": {"cell": {"a": 4.313, "c": 6.197}, "sites": [["Mg", "1a", 0, 0, 0], ["Ti", "2g", 0, 0.5, 0.2654], ["Fe", "1c", 0.5, 0.5, 0.5], ["Ir", "1b", 0.5, 0.5, 0], ["Ir", "1d", 0, 0, 0.5], ["Ga", "2g", 0, 0.5, 0.7402]], "relaxed_in": "r²SCAN", "starting_structure": "a calculated one from the Open Quantum Materials Database"}, "ground_state": {"method": "r²SCAN", "program": "dft", "energy_above_hull_meV_per_atom": 62, "magnetic_order": "antiferromagnetic"}, "notes_on_the_results": {"notes": ["The plasma frequency is 2.47 eV in the ab plane and 2.40 along c, with a root mean square of 2.45. On their own k-mesh, these sums have 0.45 states per eV and atom at the Fermi level.", "The resistivity times λ is 23.0 × 10⁻¹⁶ Ω m² in the ab plane and 24.4 along c, with a harmonic mean of 23.4."]}, "run_times": {"this_property": ["r²SCAN single point with band energies, 8 runs (16 atoms, 392 k-points, spin-polarised): from 49 s (bands at 45 k-points) to 2.6 min (bands at 320 k-points) on 16 vCPUs (AMD EPYC), summing to 12 min.", "BoltzTraP2, band interpolation and Boltzmann transport, 4 runs (16 atoms, 12 bands): from 4 s (45 irreducible k-points) to 6 s (576 irreducible k-points) on 4 vCPUs (AMD EPYC), summing to 18 s.", "Together these used 3.2 vCPU-hours."]}}